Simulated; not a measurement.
{"series": "Responses to fields and strains: AlN with n Mg on cation sites and n Hf on cation sites, in a cell of 48 formula units, as a film at -2% strain", "what_changes": "the number n", "about": "These values are gathered from the members' own records, and the series may have further members that aren't given here. A pair of members is compared in the methods that have both. The methods disagree on it if two put it in opposite orders, each by more than any stated margin, and it's otherwise too close to tell if one is within that margin. Signs are counted likewise. A percentage is null where the mean size is within the margin. Agreement between methods doesn't show that they're right.", "quantities": [{"quantity": "the wurtzite phase's static permittivity along c", "methods_and_checks": ["DFT, for one domain at 0 K, from structures that the learned potential PET-MAD proposed. Each functional has its own relaxations. Against measurements, the static permittivity of stress-free cells in r²SCAN+rVV10 had errors of −35 to +15% (9 values) in AlN and its alloys."], "members": [{"member": "n = 0 (Al48N48)", "r²SCAN+rVV10": 8.81, "r²SCAN": 8.84, "PBEsol": 9.41, "LDA": 9.16}, {"member": "n = 4 (Al40Mg4Hf4N48)", "r²SCAN+rVV10": 10.19, "r²SCAN": 10.23, "PBEsol": 10.92, "LDA": 10.65}, {"member": "n = 8 (Al32Mg8Hf8N48)", "r²SCAN+rVV10": 10.98, "r²SCAN": 10.96, "PBEsol": 11.69, "LDA": 11.55}], "agreement": {"margin": 0.05, "all methods": {"on_each_member's_sign": {"agree": 3, "disagree": 0}, "on_each_pair's_order": {"agree": 3, "disagree": 0}}, "r²SCAN against r²SCAN+rVV10": {"on_each_member's_sign": {"agree": 3, "disagree": 0}, "on_each_pair's_order": {"agree": 3, "disagree": 0}, "mean_difference": 0.0167, "mean_absolute_difference_as_percent_of_the_mean_size": 0.3, "mean_absolute_difference_in_changes_between_members_as_percent_of_their_mean_size": 2.8}, "PBEsol against r²SCAN+rVV10": {"on_each_member's_sign": {"agree": 3, "disagree": 0}, "on_each_pair's_order": {"agree": 3, "disagree": 0}, "mean_difference": 0.68, "mean_absolute_difference_as_percent_of_the_mean_size": 6.8, "mean_absolute_difference_in_changes_between_members_as_percent_of_their_mean_size": 6.0}, "LDA against r²SCAN+rVV10": {"on_each_member's_sign": {"agree": 3, "disagree": 0}, "on_each_pair's_order": {"agree": 3, "disagree": 0}, "mean_difference": 0.46, "mean_absolute_difference_as_percent_of_the_mean_size": 4.6, "mean_absolute_difference_in_changes_between_members_as_percent_of_their_mean_size": 10.1}}}, {"quantity": "the wurtzite phase's e33, in C/m²", "methods_and_checks": ["DFT, for one domain at 0 K, from structures that the learned potential PET-MAD proposed. Each functional has its own relaxations. Against measurements, the constants e of stress-free cells in r²SCAN+rVV10 had errors of −13 to +24% (14 values) in AlN and its alloys."], "members": [{"member": "n = 0 (Al48N48)", "r²SCAN+rVV10": 1.18, "r²SCAN": 1.13, "PBEsol": 1.24, "LDA": 1.3}, {"member": "n = 4 (Al40Mg4Hf4N48)", "r²SCAN+rVV10": 1.48, "r²SCAN": 1.43, "PBEsol": 1.54, "LDA": 1.62}, {"member": "n = 8 (Al32Mg8Hf8N48)", "r²SCAN+rVV10": 1.77, "r²SCAN": 1.69, "PBEsol": 1.81, "LDA": 1.94}], "agreement": {"margin": 0.015, "all methods": {"on_each_member's_sign": {"agree": 3, "disagree": 0}, "on_each_pair's_order": {"agree": 3, "disagree": 0}}, "r²SCAN against r²SCAN+rVV10": {"on_each_member's_sign": {"agree": 3, "disagree": 0}, "on_each_pair's_order": {"agree": 3, "disagree": 0}, "mean_difference": -0.06, "mean_absolute_difference_as_percent_of_the_mean_size": 4.1, "mean_absolute_difference_in_changes_between_members_as_percent_of_their_mean_size": 5.1}, "PBEsol against r²SCAN+rVV10": {"on_each_member's_sign": {"agree": 3, "disagree": 0}, "on_each_pair's_order": {"agree": 3, "disagree": 0}, "mean_difference": 0.0533, "mean_absolute_difference_as_percent_of_the_mean_size": 3.6, "mean_absolute_difference_in_changes_between_members_as_percent_of_their_mean_size": 3.4}, "LDA against r²SCAN+rVV10": {"on_each_member's_sign": {"agree": 3, "disagree": 0}, "on_each_pair's_order": {"agree": 3, "disagree": 0}, "mean_difference": 0.143, "mean_absolute_difference_as_percent_of_the_mean_size": 9.7, "mean_absolute_difference_in_changes_between_members_as_percent_of_their_mean_size": 8.5}}}, {"quantity": "the wurtzite phase's d33 with its plane clamped, in pm/V", "methods_and_checks": ["DFT, for one domain at 0 K, from structures that the learned potential PET-MAD proposed. Each functional has its own relaxations. Against measurements, the constants d of stress-free cells in r²SCAN+rVV10 had errors of −22 to +28% (9 values) in AlN and its alloys."], "members": [{"member": "n = 0 (Al48N48)", "r²SCAN+rVV10": 2.65, "r²SCAN": 2.56, "PBEsol": 3.0, "LDA": 3.0}, {"member": "n = 4 (Al40Mg4Hf4N48)", "r²SCAN+rVV10": 4.11, "r²SCAN": 3.98, "PBEsol": 4.65, "LDA": 4.65}, {"member": "n = 8 (Al32Mg8Hf8N48)", "r²SCAN+rVV10": 6.22, "r²SCAN": 5.9, "PBEsol": 6.89, "LDA": 7.13}], "agreement": {"margin": 0.05, "all methods": {"on_each_member's_sign": {"agree": 3, "disagree": 0}, "on_each_pair's_order": {"agree": 3, "disagree": 0}}, "r²SCAN against r²SCAN+rVV10": {"on_each_member's_sign": {"agree": 3, "disagree": 0}, "on_each_pair's_order": {"agree": 3, "disagree": 0}, "mean_difference": -0.18, "mean_absolute_difference_as_percent_of_the_mean_size": 4.2, "mean_absolute_difference_in_changes_between_members_as_percent_of_their_mean_size": 6.4}, "PBEsol against r²SCAN+rVV10": {"on_each_member's_sign": {"agree": 3, "disagree": 0}, "on_each_pair's_order": {"agree": 3, "disagree": 0}, "mean_difference": 0.52, "mean_absolute_difference_as_percent_of_the_mean_size": 12.0, "mean_absolute_difference_in_changes_between_members_as_percent_of_their_mean_size": 9.0}, "LDA against r²SCAN+rVV10": {"on_each_member's_sign": {"agree": 3, "disagree": 0}, "on_each_pair's_order": {"agree": 3, "disagree": 0}, "mean_difference": 0.6, "mean_absolute_difference_as_percent_of_the_mean_size": 13.9, "mean_absolute_difference_in_changes_between_members_as_percent_of_their_mean_size": 15.7}}}, {"quantity": "the wurtzite phase's thickness coupling kt², in %", "methods_and_checks": ["DFT, for one domain at 0 K, from structures that the learned potential PET-MAD proposed. Each functional has its own relaxations. Against measurements, the coupling of stress-free cells in r²SCAN+rVV10 had errors of −4 to +94% (7 values) in AlN and its alloys."], "members": [{"member": "n = 0 (Al48N48)", "r²SCAN+rVV10": 3.9, "r²SCAN": 3.6, "PBEsol": 4.3, "LDA": 4.6}, {"member": "n = 4 (Al40Mg4Hf4N48)", "r²SCAN+rVV10": 6.3, "r²SCAN": 5.9, "PBEsol": 6.9, "LDA": 7.4}, {"member": "n = 8 (Al32Mg8Hf8N48)", "r²SCAN+rVV10": 10.2, "r²SCAN": 9.3, "PBEsol": 10.7, "LDA": 11.9}], "agreement": {"margin": 0.15, "all methods": {"on_each_member's_sign": {"agree": 3, "disagree": 0}, "on_each_pair's_order": {"agree": 3, "disagree": 0}}, "r²SCAN against r²SCAN+rVV10": {"on_each_member's_sign": {"agree": 3, "disagree": 0}, "on_each_pair's_order": {"agree": 3, "disagree": 0}, "mean_difference": -0.533, "mean_absolute_difference_as_percent_of_the_mean_size": 7.8, "mean_absolute_difference_in_changes_between_members_as_percent_of_their_mean_size": 9.5}, "PBEsol against r²SCAN+rVV10": {"on_each_member's_sign": {"agree": 3, "disagree": 0}, "on_each_pair's_order": {"agree": 3, "disagree": 0}, "mean_difference": 0.5, "mean_absolute_difference_as_percent_of_the_mean_size": 7.4, "mean_absolute_difference_in_changes_between_members_as_percent_of_their_mean_size": 3.2}, "LDA against r²SCAN+rVV10": {"on_each_member's_sign": {"agree": 3, "disagree": 0}, "on_each_pair's_order": {"agree": 3, "disagree": 0}, "mean_difference": 1.17, "mean_absolute_difference_as_percent_of_the_mean_size": 17.2, "mean_absolute_difference_in_changes_between_members_as_percent_of_their_mean_size": 15.9}}}, {"quantity": "the wurtzite phase's C33, in GPa", "methods_and_checks": ["DFT, for one domain at 0 K, from structures that the learned potential PET-MAD proposed. Each functional has its own relaxations. Against measurements, the stiffness of stress-free cells in r²SCAN+rVV10 had errors of −16 to +14% (19 values) in AlN and its alloys."], "members": [{"member": "n = 0 (Al48N48)", "r²SCAN+rVV10": 444.0, "r²SCAN": 443.0, "PBEsol": 412.0, "LDA": 432.0}, {"member": "n = 4 (Al40Mg4Hf4N48)", "r²SCAN+rVV10": 360.0, "r²SCAN": 359.0, "PBEsol": 332.0, "LDA": 348.0}, {"member": "n = 8 (Al32Mg8Hf8N48)", "r²SCAN+rVV10": 285.0, "r²SCAN": 286.0, "PBEsol": 262.0, "LDA": 272.0}], "agreement": {"margin": 1.5, "all methods": {"on_each_member's_sign": {"agree": 3, "disagree": 0}, "on_each_pair's_order": {"agree": 3, "disagree": 0}}, "r²SCAN against r²SCAN+rVV10": {"on_each_member's_sign": {"agree": 3, "disagree": 0}, "on_each_pair's_order": {"agree": 3, "disagree": 0}, "mean_difference": -0.333, "mean_absolute_difference_as_percent_of_the_mean_size": 0.3, "mean_absolute_difference_in_changes_between_members_as_percent_of_their_mean_size": 1.3}, "PBEsol against r²SCAN+rVV10": {"on_each_member's_sign": {"agree": 3, "disagree": 0}, "on_each_pair's_order": {"agree": 3, "disagree": 0}, "mean_difference": -27.7, "mean_absolute_difference_as_percent_of_the_mean_size": 7.6, "mean_absolute_difference_in_changes_between_members_as_percent_of_their_mean_size": 5.7}, "LDA against r²SCAN+rVV10": {"on_each_member's_sign": {"agree": 3, "disagree": 0}, "on_each_pair's_order": {"agree": 3, "disagree": 0}, "mean_difference": -12.3, "mean_absolute_difference_as_percent_of_the_mean_size": 3.4, "mean_absolute_difference_in_changes_between_members_as_percent_of_their_mean_size": 0.6}}}]}